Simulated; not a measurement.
{"formula": "CsHoSnCl6", "space_group": "P312", "property": "Mössbauer parameters", "of": {"nucleus": "119Sn"}, "method": {"name": "r²SCAN+rVV10", "program": "our DFT code", "known_error": "In our tests its isomer shifts missed 27 measured ones by 0.12 mm/s on average, and its splittings were typically a quarter off, and too large for tin(II)."}, "notes": ["The parameters are for atoms at rest. Velocities are for the γ ray of 23.87 keV. The splitting has the sign of eQVzz, for the excited level's tabulated quadrupole moment Q of −132 mb (Stone, IAEA, INDC(NDS)-0833, 2021).", "The isomer shift is against CaSnO₃ or SnO₂, from the density at the nucleus by a straight line that is fitted to the measured shifts of 27 sites. How well it ranks similar crystals hasn't been tested. Any hyperfine field from the 4f moments of Ho is left out.", "Spin–orbit coupling is left out, which can move the gradients at and beside Sn. In our tests it moved some heavy elements' by next to nothing, and Bi's in Bi₂Se₃ by over half.", "The remaining notes are on the crystal's structure and ground state.", "Ho is calculated as trivalent, with its 4f electrons held in the core, so their moment and levels are left out. Its PAW file is pslibrary's, regenerated with an added f projector that was set by agreement with VASP.", "The gap in r²SCAN+rVV10 is usually too narrow, but the 4f levels that are left out, above all Pr's and Tb's, can really lie inside a wide gap, and make the real one narrower still.", "With spin–orbit coupling a gap in r²SCAN+rVV10 is usually too narrow, so it needn't be nearer the real one than the gap without.", "The ground state's values with spin–orbit coupling are our DFT code's without it, plus the changes that VASP finds in r²SCAN, since our DFT code can't add it with our PAW files that hold 4f electrons in the core."], "caution": "The crystal's structure or ground state is in some doubt; see the notes after the results.", "structure": {"cell": {"a": 7.204, "c": 7.212}, "sites": [["Cs", "1a", 0, 0, 0], ["Ho", "1d", "1/3", "2/3", 0.5], ["Sn", "1f", "2/3", "1/3", 0.5], ["Cl", "6l", 0.0214, 0.3891, 0.2879]], "relaxed_in": "r²SCAN+rVV10", "starting_structure": "a calculated one from the Alexandria database"}, "values": {"sites": {"Sn": {"isomer_shift_mm_per_s": 4.38, "quadrupole_splitting_mm_per_s": -0.1, "Vzz_1e21_V_per_m2": 1.18, "asymmetry": 0, "Vzz_axis": "along c"}}}, "ground_state": {"method": "r²SCAN+rVV10", "program": "our DFT code", "energy_above_hull_meV_per_atom": 62, "magnetic_order_without_4f_moments": "none"}, "notes_on_the_results": {"notes": ["By Löwdin's projections, Sn's valence shell holds 1.96 s and 1.27 p electrons, of which the p orbital along the axis of Vzz holds 0.41 electrons, and the two across it 0.43 each on average. These counts move charge from anions to cations, so they compare only between sites with like neighbours, and to about 0.03 electron. In our tests an imbalance of under 0.2 electron followed the gradient poorly. In a few test crystals an s electron was worth about +3.6 mm/s of shift, and a p electron −0.4.", "The remaining notes are on the crystal's structure and ground state.", "The ground state's band edges weren't searched for again with spin–orbit coupling, so its gap with that may be too wide."]}, "run_times": {"this_property": ["Our DFT code, r²SCAN+rVV10 single point with electric field gradients (9 atoms, 5×5×5 k-mesh): 20 s on 4 vCPUs (Intel Xeon).", "Our DFT code, r²SCAN+rVV10 single point (9 atoms, 5×5×5 k-mesh): 39 s on 4 vCPUs (Intel Xeon).", "Together these used 3.9 vCPU-minutes."]}}